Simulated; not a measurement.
{"formula": "Li2PbSnCl6", "space_group": "R3", "property": "relaxed structure and formation energy", "method": {"name": "r²SCAN+rVV10", "program": "dft"}, "notes": ["A learned potential took the relaxation's first steps, and DFT finished it. No distortion of lower symmetry was looked for, except any that an order of spins or orbitals brings, so the crystal may be unstable against one.", "The values with spin–orbit coupling rest on a further run, with no atom moved. All the others leave it out. In our tests on four compounds of Pb, formation energies lay 0.12 eV per atom below measured enthalpies on average without the coupling, and 0.03 below with it.", "The hull is built from a list of measured and predicted phases of these elements, in the same method. Most of those were relaxed by a learned potential and then loosely by DFT, which in a few left the potential's cell as it was.", "Without spin–orbit coupling, which lowers free atoms of Tl, Pb, Bi and Po, the cohesive energy is too high.", "A label such as Li1 counts that element's sites, in the structure's order.", "The formation energy is relative to bcc Li, fcc Pb, grey Sn and Cl₂ molecules.", "Our list of phases has no other structure of this formula, so none was compared.", "Without spin–orbit coupling, the gap in r²SCAN+rVV10 of a halide of Tl or Pb is typically about 10% too narrow.", "With spin–orbit coupling a gap in r²SCAN+rVV10 is usually too narrow, so it needn't be nearer the real one than the gap without."], "values": {"formation_energy_eV_per_atom": -1.624, "energy_above_hull_meV_per_atom": 31, "cohesive_energy_eV_per_atom": 3.39, "band_gap_eV": 3.82, "gap_is_direct": false, "least_direct_gap_eV": 3.94, "density_g_per_cm3": 3.86, "volume_Å3_per_atom": 23.74, "magnetic_order": "none", "formation_energy_with_spin_orbit_eV_per_atom": -1.59, "band_gap_with_spin_orbit_eV": 3.24, "least_direct_gap_with_spin_orbit_eV": 3.35, "dimensions_of_bonding": 3, "is_polar": true, "nearest_neighbours_Å": {"Li–Cl": 2.44, "Sn–Cl": 2.71, "Pb–Cl": 2.82}, "neighbours": {"Li1": "6 Cl (3 at 2.50 and 3 at 2.57 Å) [LiCl₆ octahedron, angles 86 to 96°]", "Li2": "6 Cl (3 at 2.44 and 3 at 2.65 Å) [LiCl₆ octahedron, angles 82 to 98°]", "Pb": "6 Cl (3 at 2.82 and 3 at 3.01 Å)", "Sn": "6 Cl (3 at 2.71 and 3 at 3.02 Å)", "Cl1": "2 Li at 2.44 and 2.57 Å, 1 Pb at 2.82 Å and 1 Sn at 3.02 Å", "Cl2": "2 Li at 2.50 and 2.65 Å, 1 Sn at 2.71 Å and 1 Pb at 3.01 Å"}, "shortest_distances_of_other_pairs_Å": {"Li–Pb": 3.54, "Li–Sn": 3.57}, "lowest_mixture_of_other_formulas": [{"formula": "LiCl", "space_group": "Fm-3m", "share_of_atoms": 0.4, "formation_energy_eV_per_atom": -2.126, "structure_is_from": "the Materials Project"}, {"formula": "PbCl2", "space_group": "Pnma", "share_of_atoms": 0.3, "formation_energy_eV_per_atom": -1.464, "structure_is_from": "the Materials Project"}, {"formula": "SnCl2", "space_group": "Pnma", "share_of_atoms": 0.3, "formation_energy_eV_per_atom": -1.218, "structure_is_from": "the Materials Project"}], "energy_above_that_mixture_meV_per_atom": 31}, "structure": {"cell": {"a": 6.884, "c": 17.354}, "sites": [["Li", "3a", 0, 0, 0], ["Li", "3a", 0, 0, 0.4933], ["Pb", "3a", 0, 0, 0.2042], ["Sn", "3a", 0, 0, 0.699], ["Cl", "9b", 0.0088, 0.4168, 0.7581], ["Cl", "9b", 0.0132, 0.5929, 0.2601]], "relaxed_in": "r²SCAN+rVV10", "before_relaxation": {"source": "a calculated one from the Alexandria database", "space_group": "R3", "cell": {"a": 6.987, "c": 18.238}, "sites": [["Li", "3a", 0, 0, 0], ["Li", "3a", 0, 0, 0.4924], ["Pb", "3a", 0, 0, 0.1984], ["Sn", "3a", 0, 0, 0.6941], ["Cl", "9b", 0.0097, 0.4063, 0.7601], ["Cl", "9b", 0.0132, 0.6033, 0.2621]]}}, "notes_on_the_results": {"notes": ["Through its 6 Cl, Li1 shares a face with 1 Pb, edges with 3 Sn, and corners with 6 Li (Li–Cl–Li 151°) and 3 Pb. Through its 6 Cl, Li2 shares a face with 1 Sn, edges with 3 Pb, and corners with 6 Li (Li–Cl–Li 151°) and 3 Sn. Through its 6 Cl, Pb shares a face with 1 Li, edges with 3 Li, and corners with 3 Li and 6 Sn. Through its 6 Cl, Sn shares a face with 1 Li, edges with 3 Li, and corners with 3 Li and 6 Pb.", "No moments survive from a start with parallel spins.", "The band gap is indirect, from a point near k = (0.06, 0.16, 1.44) to the zone-boundary point k = (0, 0.5, 1). The least direct gap lies at the zone-boundary point k = (0, 0, 1.5). Here k is in the reciprocal axes of the conventional cell."], "on_the_method": {"known_error": "On compounds with a large volume per atom in our tests, it missed measured formation enthalpies by 0.06 eV per atom and volumes by 1.7% on average. Its competing phases and elements may have used any of our builds. Put on one zero, their energies agreed within 0.13 meV per atom in nine of ten, but about one magnetic run in fifty ended in another state."}}, "run_times": {"relaxation_and_ground_state": ["The learned potential PET-MAD, first guess at the structure, which DFT may not use (10 atoms): 10 s on 4 vCPUs (AMD EPYC).", "r²SCAN+rVV10 single point, 3 runs (10 atoms): from 8 s (50 k-points, spin-polarised) to 9 s (196 k-points) on 4 vCPUs, summing to 25 s.", "r²SCAN+rVV10 relaxation (10 atoms, 50 k-points, 7 steps): 9 s on 16 vCPUs (Intel Xeon).", "r²SCAN+rVV10 single point with band energies, 3 runs (10 atoms, 50 k-points): from 6 s (bands at 15 k-points) to 11 s (bands at 25 k-points) on 4 vCPUs, summing to 24 s.", "r²SCAN+rVV10+SOC single point with band energies, 2 runs (10 atoms, 3×3×3 k-mesh): 5 s (bands at 9 k-points) and 11 s (with a search for the band edges over many further k-points) on 16 vCPUs.", "Together these used 11 vCPU-minutes."]}}